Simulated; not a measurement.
{"formula": "Al2SiO5", "space_group": "P-1", "property": "point defect", "of": {"defect": "B on Si's site", "site": ["Si", "2i", 0.2065, 0.7037, 0.065]}, "method": {"name": "r²SCAN supercell at one k-point, searched from several starting structures in PBEsol, corrected for its size, and set against HSE06's band edges, with the energies of the states that are stable or nearly so from a larger supercell of 224 atoms", "program": "VASP 6.6.1, with our DFT code for the band edges and the permittivity, and pydefect 0.10.1 for the correction", "known_error": "Twenty-four acceptors' levels were 0.26 eV from measured ones on average, and mostly too deep, and localised holes were up to 0.8 eV too deep; formation energies were 0.5 eV off for Schottky and Frenkel pairs, nearly all in halides, and a like calculation of neutral oxygen vacancies was 0.8 eV off; those tests had no larger supercell, with which 21 acceptors' error fell from 0.22 to 0.16 eV."}, "notes": ["Only the nearest neighbours are listed, so longer bonds may be left out. An element's sites are numbered in the order in which the structure lists them. HSE06 often makes so wide a gap too narrow, by a few tenths of an eV or, in the widest, by over 2 eV, so levels may lie further from one edge or both than is given, and one just inside the true gap may be missed. The edges' error also passes into the formation energies of charged states, and of those with a shallow or localised carrier.", "The remaining notes are on the crystal's structure and ground state.", "The gap in r²SCAN is typically 20 to 30% too narrow, by our tests."], "caution": "Some of these results are doubtful; see the notes after them.", "values": {"host_band_gap_eV": 7.7, "stable_charges": [0, -1], "further_charges_may_be_stable": true, "transition_levels": [{"charges": "0/-1", "above_valence_band_eV": 2.38, "below_conduction_band_eV": 5.32, "kind": "hole localised at the defect"}], "formation_energy_with_fermi_level_at_valence_band_top_eV": {"0": 1.97, "-1": 4.35}, "formation_energy_with_fermi_level_in_mid_gap_eV": 0.5, "growth_for_these_energies": {"favours_the_defect": "most", "chemical_potentials_from_elements_at_0_K_eV": {"B": -5.06, "Si": -6.91}, "in_equilibrium_with": ["O₂ gas at 1000 K and 1 bar", "solid Al₂O₃ from the Materials Project", "solid Al₇Si₃O₁₅(BO₃) from the Materials Project"]}, "unpaired_electrons": {"0": 1, "-1": 0}, "capture_of_a_carrier": {"charge_before": 0, "captures": "electron", "zero_phonon_line_eV": 5.32, "relaxation_energy_eV": 1.68, "mean_phonon_energy_meV": 87, "huang_rhys_factor": 19.2, "classical_barrier_to_nonradiative_capture_eV": 1.97, "emission_peak_if_radiative_eV": 3.64, "emission_width_at_300_K_eV": 0.93}}, "structure": {"cell": {"a": 5.572, "b": 7.126, "c": 7.851, "alpha": 74, "beta": 89.98, "gamma": 78.88}, "sites": [["Al", "2i", 0.042, 0.3246, 0.296], ["Al", "2i", 0.1405, 0.9004, 0.3864], ["Al", "2i", 0.3357, 0.1115, 0.083], ["Al", "2i", 0.4504, 0.7028, 0.6988], ["Si", "2i", 0.2065, 0.7037, 0.065], ["Si", "2i", 0.3106, 0.2912, 0.6684], ["O", "2i", 0.0344, 0.2911, 0.0533], ["O", "2i", 0.0711, 0.2823, 0.5547], ["O", "2i", 0.1392, 0.8785, 0.6307], ["O", "2i", 0.1669, 0.8914, 0.1524], ["O", "2i", 0.2558, 0.4983, 0.2309], ["O", "2i", 0.2555, 0.501, 0.7249], ["O", "2i", 0.3192, 0.1223, 0.3151], ["O", "2i", 0.3711, 0.1094, 0.8532], ["O", "2i", 0.4352, 0.7167, 0.9354], ["O", "2i", 0.4549, 0.7249, 0.4546]], "relaxed_in": "r²SCAN", "starting_structure": "a measured one from the Crystallography Open Database"}, "ground_state": {"method": "r²SCAN", "program": "our DFT code", "energy_above_hull_meV_per_atom": 0, "magnetic_order": "none"}, "notes_on_the_results": {"notes": ["Charges from +1 to −1 were calculated, in a supercell of 96 atoms whose images lie 9.6 Å apart. There, at one mean-value k-point, away from Γ, VASP relaxed 36 defect structures with PBEsol, and then, with r²SCAN, the best at each charge that the defect held. A relaxation stops, often at its first step in the second functional, once it is predicted to gain under 4 meV more in the first or 8 meV in the second, and that gain is counted. One that runs out of steps may have up to 50 meV left. The size correction (after Kumagai and Oba) uses a static permittivity of 7.7 to 8.3 by axis. Each of two sites of Si had its own search through the charges. The numbers here are for the site Si1, on which the defect costs least in r²SCAN, to within 0.05 eV, at a charge of 0.", "Aligned by the mean electrostatic potential, HSE06's valence-band top lies 0.93 eV below r²SCAN's, and its conduction-band bottom 0.14 eV above r²SCAN's, whose gap is 6.63 eV with the supercell's settings. Unless it is said below, a deep level stays put while those edges move, so its depth changes by that edge's shift.", "With r²SCAN, VASP also relaxed the states that are stable or nearly so in a larger supercell, of 224 atoms whose images lie 13.2 Å apart, and corrected them likewise. That changed their energies by −0.01 eV at 0 with the hole trapped and +0.02 eV at −1. The results include those changes, while the structures, the relaxation that follows a capture and any other state's energy are the first cell's. Counting from the valence-band top, the first cell alone gave (0/−1) at 2.35 eV.", "At the level (0/−1) the hole is localised on a single O (one with 2 Al and 1 B neighbours). Its energy is taken from the orbital that it empties, in the distorted cell with that orbital filled, since r²SCAN would spread it out, and moves with the valence-band top from r²SCAN to HSE06. It isn't known whether the defect can turn positive, since no starting structure put a second hole into the first one's distortion.", "At a charge of −1, it has 4 O at 1.49 to 1.53 Å, where Si had 4 O at 1.64 Å. At a charge of 0 the defect has the localised hole. 84% of its orbital is on one O. The O's bond to B, of 1.49 Å, lengthens by 0.13 Å, and its 2 bonds to Al, of 1.85 to 1.94 Å, lengthen by between 0.17 and 0.24 Å.", "At a charge of 0 the defect can capture an electron from the conduction-band bottom, which frees 5.32 eV. The atoms then move, by 1.7 amu^½ Å in mass-weighted distance, and give 1.68 eV to phonons, so the emission peaks at 3.64 eV. Of that relaxation, 0.48 eV is the correction for the cell's size, mostly for the ions' polarisation beyond it. The motion and its forces are only those within the cell. By the forces that set off that motion, the phonons' mean energy is 87 meV, and so the Huang–Rhys factor is 19. That makes the band 0.90 eV wide at half its height in the cold, and 0.93 eV at 300 K. The two states' parabolas cross 2.0 eV up, which is the classical barrier to capture without light. Any error in HSE06's gap passes into these energies. Stiff modes rule the phonons' mean energy, so the Huang–Rhys factor is a lower bound. In our tests in GaN, this method's emission peaks were 0.15 to 0.9 eV too low.", "The levels on the other site are only for information, and are from r²SCAN's energies in the first supercell, counted from HSE06's valence-band top. On Si2 it costs 0.06 eV more in mid-gap, and has (+1/0) unsettled at 0.11 eV; (0/−1) at 2.39 eV.", "These further numbers aren't settled. A state at a charge of +1 isn't counted, since this method can't put a further, loosely held hole on the same footing as the trapped first one. If it is counted, then by r²SCAN's own states, at +1, 0 and −1, without the trapped one, (+1/0) lies 0.87 eV above the valence-band top.", "By this method a hole also traps itself in the perfect crystal, by 0.80 eV, so no more than the rest of its depth binds it to the defect.", "O₂ is taken as no richer than at 1000 K and 1 bar, and all else is at 0 K. With the Fermi level less than 3.35 eV below the conduction-band bottom its energy is below zero, so it would form until it had pushed the Fermi level back."]}, "run_times": {"this_property": ["Our DFT code, r²SCAN single point (32 atoms, 36 k-points): 6 s on 16 vCPUs (AMD EPYC).", "Our DFT code, HSE06 single point with band energies (32 atoms, 24 k-points, bands at 5 k-points): 2.2 min on 16 vCPUs (AMD EPYC).", "Our DFT code, r²SCAN single point with band energies (32 atoms, 72 k-points, bands at 4 k-points): 13 s on 16 vCPUs (AMD EPYC).", "Our DFT code, r²SCAN DFPT Γ-point phonons, permittivity and Born charges with their ground state (32 atoms, 36 k-points, further k-points of its own for the field's response): 88 s on 16 vCPUs (AMD EPYC).", "pydefect, finite-size charge corrections, 54 runs: 2 to 4 s each on 4 vCPUs (AMD EPYC), summing to 2.2 min.", "Its runs, timed or not, include those on the perfect crystal, and any on an element, but not those behind its hull of competing phases."]}}